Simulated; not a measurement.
{"formula": "NbAs", "space_group": "I4_1md", "property": "optical response and colour of a metal", "method": {"name": "r²SCAN", "program": "our DFT code", "known_error": "In our tests on 21 metals, its reflectance near 633 nm missed the measured one by 4 percentage points in the median, but by 19 to 28 in copper, TiN and AuAl₂, and in an earlier test by 38 in VN."}, "notes": ["The spectrum is that of independent particles, without local fields or spin–orbit coupling. The free electrons' damping isn't calculated, but taken as 0.1 eV. The transitions between bands are smeared by 0.1 eV, and their lifetimes, which would smooth peaks and dips, are left out.", "A reflectance is a flat surface's at normal incidence, and the colour is that of its mirror reflection in daylight. They and ε are means over polarisations. The film is free-standing and has that mean ε, and the sunlight is AM1.5G. The sphere is far smaller than the wavelength, and a value for a range is a mean over photon energy."], "caution": "Some of these results are doubtful; see the notes after them.", "structure": {"cell": {"a": 3.458, "c": 11.763}, "sites": [["Nb", "4a", 0, 0, 0], ["As", "4a", 0, 0, 0.4178]], "relaxed_in": "r²SCAN", "starting_structure": "a measured one from the Crystallography Open Database"}, "values": {"unscreened_plasma_energy_of_free_electrons_eV": null, "polarisation_of_plasmon_and_onset": "none, as they are those of the mean ε", "lowest_plasmon_eV": null, "interband_onset_eV": null, "reflectance_percent": {"450 nm": 46, "550 nm": 47, "633 nm": 51, "650 nm": 51}, "permittivity_at_633_nm": {"ε1": 9.3, "ε2": 22}, "interband_ε2": {"0.5 eV": 37, "0.75 eV": 30, "1 eV": 31, "1.25 eV": 20, "1.5 eV": 23, "2 eV": 22, "3 eV": 16, "5 eV": 14}, "colour_CIELAB": {"L*": 75, "a*": 2, "b*": 2, "C*": 3}, "sunlight_absorbed_by_an_opaque_piece_percent": 49, "daylight_through_a_10_nm_film_percent": 23, "width_of_hyperbolic_range_eV": 0.0, "absorption_of_a_small_sphere_in_water_um2_per_um3": {"400 to 700 nm": 11, "700 to 1350 nm": 3.9}, "mean_interband_ε2_from_800_to_2500_nm": 27}, "ground_state": {"method": "r²SCAN", "program": "our DFT code", "energy_above_hull_meV_per_atom": 0, "magnetic_order": "none"}, "notes_on_the_results": {"notes": ["In this method it is a semimetal, whose few free carriers depend on how the Fermi level is smeared. Their plasma energy comes out about 1.3 eV (1.5 across c and 0.8 along c), which is too rough to count as a value, and the plasmon gets none either.", "The mean ε₂ of the transitions between bands is already over 1 at 0.3 eV, the lowest energy that is looked at, so no onset is given.", "The absorption of a small sphere of it in water has no strong, clear peak between 0.5 and 5 eV, but rises to 33 μm² per μm³ by 5 eV. The sphere's plasmon needs ε₁ near −3.5 and a small ε₂.", "From 5.79 eV to 5.86 eV, ε₁ is negative for one polarisation and positive for another. But to count as hyperbolic it has to be larger in size than ε₂ in both, and no such range is 0.05 eV wide. Within that stretch it comes nearest at 5.81 eV, where ε is 0.41 + 13i across c and −0.52 + 16i along c.", "The remaining notes are on the crystal's structure and ground state.", "Only estimates put some other structures of this formula higher, so one may still be lower. They rest partly on a stored DFT result in ABINIT's r²SCAN, shifted by a fit to the scale of our DFT code's r²SCAN, and partly on a structure that a learned potential relaxed, and DFT didn't.", "The ground state's bands, in r²SCAN, touch or overlap only slightly, and that functional can close a real gap."]}, "run_times": {"this_property": ["Our DFT code, r²SCAN single point with independent-particle optics (4 atoms, 972 k-points, 32 empty bands): 11 min on 4 vCPUs (AMD EPYC)."]}}